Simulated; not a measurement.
{"formula": "NdBiO4", "space_group": "P2/c", "property": "orbital make-up of the electronic states", "method": {"name": "r²SCAN, with Löwdin's projections of the states", "program": "our DFT code", "known_error": "In our tests on 61 crystals, our DFT code and VASP agreed within 0.05 eV on a centre and 1 point on a share nine times in ten, but another choice of orbitals often changes a share by 10 to 60% of itself, and typically moves a centre by 0.1 eV, or by 0.3 for an early metal's d and 0.7 for a metal's p."}, "notes": ["Our DFT code projects the states on free atoms' orbitals, made orthogonal by Löwdin's method, and our own script averages over energy, so counts and shares are approximate.", "A shell's centre is the mean energy of the middle 80% of its filled states, over all its element's atoms, and its marks are the means around their 10% and 90% points. Its count includes its share of the bonds, so a formally empty shell has one too.", "What a shell has below the lowest energy that is counted, as in the 2s bands of N, O and F, is left out, so its count can be short.", "Energies are from the valence-band top, and states are counted down to −12 eV, or −17 for Bi 6s. A shell may have gaps between its marks, so its centre is a mean and needn't be a level. Weight in a distant band can pull a mark far out, and the centre too.", "The shares of the highest filled and the lowest empty state are means over any states that are degenerate with them. Those within 0.3 eV can differ, since a flatter band nearby can outweigh that state.", "The rest of the states lies in shells that aren't named, such as most elements' outer s, or in no orbital, as between the atoms. Most metals' empty p shells aren't projected on, so their neighbours' counts and shares take in part of that weight.", "The d shell of Nd is wide enough to take in part of the neighbours' states, so its weight in the filled states can be too high.", "These states are calculated without spin–orbit coupling, which would split Bi 6p.", "The remaining notes are on the crystal's structure and ground state.", "Nd is calculated as trivalent, with its 4f electrons held in the core, so their moment and levels are left out. Its PAW file is pslibrary's, regenerated with an added f projector that was set by agreement with VASP.", "The gap in r²SCAN is typically 20 to 30% too narrow, by our tests.", "The ground state's values with spin–orbit coupling are our DFT code's without it, plus the changes that VASP finds in r²SCAN, since our DFT code can't add it with our PAW files that hold 4f electrons in the core."], "values": {"filled_shells": {"Nd 5d": {"electrons_per_atom": 1.1, "centre_eV": -2.25, "lower_mark_eV": -4.3, "upper_mark_eV": -0.9}, "Bi 6s": {"electrons_per_atom": 1.1, "centre_eV": -8.47, "lower_mark_eV": -11.0, "upper_mark_eV": -7.6}, "Bi 6p": {"electrons_per_atom": 1.1, "centre_eV": -3.67, "lower_mark_eV": -4.5, "upper_mark_eV": -2.4}, "O 2p": {"electrons_per_atom": 4.9, "centre_eV": -1.73, "lower_mark_eV": -4.2, "upper_mark_eV": -0.4}}, "shares_within_0.3_eV_of_the_valence_band_top_percent": {"O 2p": 96, "Nd 5d": 1, "the rest": 2}, "shares_within_0.3_eV_of_the_conduction_band_bottom_percent": {"O 2p": 55, "Bi 6s": 23, "Nd 5d": 3, "Bi 6p": 1, "the rest": 19}, "shares_of_the_highest_filled_state_percent": {"O 2p": 98, "the rest": 1}, "shares_of_the_lowest_empty_state_percent": {"O 2p": 53, "Bi 6s": 22, "Nd 5d": 2, "the rest": 23}}, "structure": {"cell": {"a": 5.391, "b": 5.678, "c": 5.611, "beta": 95.4}, "sites": [["Nd", "2e", 0, 0.2315, 0.25], ["Bi", "2f", 0.5, 0.7012, 0.25], ["O", "4g", 0.2489, 0.0713, 0.5868], ["O", "4g", 0.262, 0.4477, 0.9829]], "relaxed_in": "r²SCAN", "starting_structure": "a calculated one from the Open Quantum Materials Database"}, "ground_state": {"method": "r²SCAN", "program": "our DFT code", "energy_above_hull_meV_per_atom": 6, "magnetic_order_without_4f_moments": "none"}, "notes_on_the_results": {"notes": ["The remaining notes are on the crystal's structure and ground state.", "The crystal lies 6 meV per atom above another structure of this formula, one built by analogy with a form of PrBiO₄, in space group P2_1/c."]}, "run_times": {"this_property": ["Our DFT code, r²SCAN single point with density of states (12 atoms, 5×5×5 k-mesh, 1,100-point k-mesh for the density of states): 16 s on 16 vCPUs (AMD EPYC)."]}}